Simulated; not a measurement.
{"formula": "Ba2In2Bi2Sb", "space_group": "C2/m", "property": "Mössbauer parameters", "of": {"nucleus": "121Sb"}, "method": {"name": "r²SCAN+rVV10", "program": "dft", "known_error": "In our tests its isomer shifts missed 16 measured ones by 0.5 mm/s on average, and its quadrupole couplings missed 83 measured ones of various elements, three of them Sb's, by 10% in the median."}, "notes": ["The parameters are for atoms at rest. Velocities are for the γ ray of 37.13 keV. The coupling is eQVzz, for the ground level's tabulated quadrupole moment Q of −543 mb (Stone, IAEA, INDC(NDS)-0833, 2021).", "The isomer shift is against InSb, from the density at the nucleus by a straight line that is fitted to the measured shifts of 16 sites. In our tests that line put InSb itself at +0.47 mm/s, and not at zero. How well it ranks similar crystals hasn't been tested.", "Spin–orbit coupling is left out, which can move the gradients at and beside In, Bi and Sb. In our tests it moved some heavy elements' by next to nothing, and Bi's in Bi₂Se₃ by over half."], "structure": {"cell": {"a": 13.439, "b": 4.407, "c": 8.847, "beta": 110.21}, "sites": [["Ba", "4i", 0.4907, 0, 0.7114], ["In", "4i", 0.2248, 0, 0.1083], ["Bi", "4i", 0.2106, 0, 0.6127], ["Sb", "2a", 0, 0, 0]], "relaxed_in": "r²SCAN+rVV10", "starting_structure": "a calculated one from the Alexandria database"}, "values": {"sites": {"Sb": {"isomer_shift_mm_per_s": 0.82, "quadrupole_coupling_mm_per_s": -11.98, "Vzz_1e21_V_per_m2": 27.3, "asymmetry": 0.02, "Vzz_axis": "towards a neighbouring In"}}}, "ground_state": {"method": "r²SCAN+rVV10", "program": "dft", "energy_above_hull_meV_per_atom": 122, "magnetic_order": "none"}, "notes_on_the_results": {"notes": ["By Löwdin's projections, Sb's valence shell holds 1.44 s and 3.75 p electrons, of which the p orbital along the axis of Vzz holds 1.07 electrons, and the two across it 1.34 each on average. These counts move charge from anions to cations, so they compare only between sites with like neighbours, and to about 0.03 electron. In our tests such counts followed large changes of a gradient, but not always those of about 10%. In a few test crystals an s electron was worth about −19 mm/s of shift, and a p electron +1."]}, "run_times": {"this_property": ["r²SCAN+rVV10 single point with electric field gradients, 2 runs (7 atoms): 38 s (1,760 k-points) and 38 s (800 k-points) on 16 vCPUs (Intel Xeon).", "r²SCAN+rVV10 single point (7 atoms, 432 k-points): 20 s on 16 vCPUs (Intel Xeon).", "Together these used 26 vCPU-minutes."]}}